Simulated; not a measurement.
{"formula": "YAg(SeO4)2", "space_group": "R-3", "property": "lattice thermal conductivity", "of": {"temperature_K": 300}, "method": {"name": "harmonic phonons by finite displacements in r²SCAN", "program": "Our DFT code for the forces and phonopy 4.13 for the interpolation, with our own scripts for the force constants and sums", "known_error": "In our tests of r²SCAN, 11 of 136 crystals with a measured structure had an imaginary mode, and in 7 crystals whose lowest mode was at 20i to 73i cm⁻¹, VASP's lay within 9 cm⁻¹ of it."}, "notes": ["The remaining notes are on the crystal's structure and ground state.", "r²SCAN puts Cu's and Ag's filled d levels too high, so such a compound's gap is typically 0.8 to 1.5 eV too narrow, and can close."], "caution": "Some of these results are doubtful; see the notes after them.", "values": {"conductivity_W_per_m_K": null}, "structure": {"cell": {"a": 5.141, "c": 21.967}, "sites": [["Ag", "3a", 0, 0, 0], ["Y", "3b", 0, 0, 0.5], ["Se", "6c", 0, 0, 0.2552], ["O", "6c", 0, 0, 0.3287], ["O", "18f", -0.0066, 0.2972, 0.228]], "relaxed_in": "r²SCAN", "starting_structure": "a calculated one from the Alexandria database"}, "ground_state": {"method": "r²SCAN", "program": "our DFT code", "energy_above_hull_meV_per_atom": 50, "magnetic_order": "none"}, "notes_on_the_results": {"notes": ["No conductivity was calculated, since the Boltzmann equation needs every phonon to be real.", "There are imaginary modes at 4 of the 4 wavevectors that were calculated. The lowest calculated mode is 43i cm⁻¹ at Γ. It has 49% of its kinetic energy on Ag and 39% on O, and moves the atoms mostly perpendicular to c. O moves furthest. So the crystal would distort at 0 K, unless zero-point motion prevents it. Heat can make such a structure stable, which harmonic phonons can't show."]}, "run_times": {"this_property": ["Our DFT code, r²SCAN single point, 15 runs (12 atoms, 128 k-points): 12 to 26 s each on 4 vCPUs (AMD EPYC), summing to 5.5 min.", "Our DFT code, r²SCAN single point, 45 runs (24 atoms, 64 k-points): 12 to 19 s each on 16 vCPUs (AMD EPYC), summing to 12 min.", "Our DFT code, r²SCAN DFPT permittivity and Born charges with their ground state (12 atoms, 81 k-points, further k-points of its own for the field's response): 12 s on 16 vCPUs (AMD EPYC).", "phonopy, phonon spectrum and thermal properties from given force constants (12 atoms): 15 s on 4 vCPUs (Intel Xeon).", "phonopy, phonon density of states from given force constants (12 atoms): 7 s on 4 vCPUs (Intel Xeon).", "Together these used 3.6 vCPU-hours."]}}